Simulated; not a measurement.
{"formula": "BaGeF6", "space_group": "R-3", "property": "relaxed structure and formation energy", "method": {"name": "r²SCAN", "program": "dft", "known_error": "On oxides and halides in our tests, it missed measured formation enthalpies by 0.07 eV per atom and volumes by 1% on average. Its competing phases and elements may have used any of our builds. Put on one zero, their energies agreed within 0.13 meV per atom in nine of ten, but about one magnetic run in fifty ended in another state."}, "notes": ["The hull is built from a list of measured and predicted phases of these elements, in the same method. Most of those were relaxed by a learned potential and then loosely by DFT, which in a few left the potential's cell as it was.", "The formation energy is relative to bcc Ba, diamond Ge and F₂ molecules.", "The gap of a halide in r²SCAN is typically 25 to 35% too narrow, by our tests."], "values": {"formation_energy_eV_per_atom": -3.372, "energy_above_hull_meV_per_atom": 0, "cohesive_energy_eV_per_atom": 4.77, "band_gap_eV": 7.21, "gap_is_direct": true, "least_direct_gap_eV": 7.21, "density_g_per_cm3": 4.93, "volume_Å3_per_atom": 13.64, "magnetic_order": "none", "dimensions_of_bonding": 3, "is_polar": false, "nearest_neighbours_Å": {"Ge–F": 1.8, "Ba–F": 2.8}, "neighbours": {"Ba": "12 F (6 at 2.80 and 6 at 2.87 Å)", "Ge": "6 F at 1.80 Å [GeF₆ octahedron]", "F": "1 Ge at 1.80 Å and 2 Ba at 2.80 and 2.87 Å"}, "shortest_distances_of_other_pairs_Å": {"Ba–Ge": 3.55}, "lowest_mixture_of_other_formulas": [{"formula": "Ba2GeF8", "space_group": "C2/m", "share_of_atoms": 0.688, "formation_energy_eV_per_atom": -3.573, "structure_is_from": "Alexandria"}, {"formula": "GeF4", "space_group": "Cmce", "share_of_atoms": 0.312, "formation_energy_eV_per_atom": -2.532, "structure_is_from": "our own calculations"}], "energy_above_that_mixture_meV_per_atom": -124}, "measured": ["Measured on BaGeF6 (R-3m): density 4.56 g/cm³.", "Measured on BaGeF6 (R-3m): volume 13.63 Å³/atom (diffraction)."], "structure": {"cell": {"a": 7.292, "c": 7.108}, "sites": [["Ba", "3a", 0, 0, 0], ["Ge", "3b", 0, 0, 0.5], ["F", "18f", 0.0795, 0.2257, 0.6515]], "relaxed_in": "r²SCAN", "before_relaxation": {"source": "a calculated one from the Alexandria database", "space_group": "R-3", "cell": {"a": 7.469, "c": 7.229}, "sites": [["Ba", "3a", 0, 0, 0], ["Ge", "3b", 0, 0, 0.5], ["F", "18f", 0.1037, 0.2266, 0.6519]]}}, "notes_on_the_results": {"notes": ["DFT reaches this structure both by itself and after a learned potential has taken the relaxation's first steps. No distortion of lower symmetry was looked for, except any that an order of spins or orbitals brings, so the crystal may be unstable against one.", "Through its 12 F, Ba shares faces with 2 Ge, edges with 6 Ba, and corners with 6 Ge. Through its 6 F, Ge shares faces with 2 Ba, and corners with 6 Ba.", "The GeF₄ in the mixture lies 4 meV per atom below a measured form, which is in space group I-43m (COD 1530188).", "Another structure of this formula, a measured one (COD 1010206) in space group R-3m, lies 1 meV per atom above the crystal, which counts as a tie, and its volume is about 2% larger.", "No moments survive from a start with parallel spins.", "The band gap is direct, at Γ."]}, "run_times": {"relaxation_and_ground_state": ["The learned potential PET-MAD, first guess at the structure, which DFT may not use (8 atoms): 15 s on 4 vCPUs (AMD EPYC).", "r²SCAN single point, 3 runs (8 atoms): from 8 s (100 k-points, spin-polarised) to 10 s (325 k-points) on 4 vCPUs (AMD EPYC), summing to 26 s.", "r²SCAN relaxation, 3 runs (8 atoms): from 9 s (54 k-points, 5 steps) to 14 s (100 k-points, 8 steps) on 4 vCPUs (AMD EPYC), summing to 34 s.", "r²SCAN single point with band energies, 2 runs (8 atoms, 100 k-points): 6 s (bands at 3 k-points) and 12 s (bands at 108 k-points) on 4 vCPUs (AMD EPYC).", "Together these used 6.2 vCPU-minutes."]}}